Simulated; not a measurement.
{"formula": "Li3Mg2NpS6", "space_group": "C2/m", "property": "Mössbauer parameters", "of": {"nucleus": "237Np"}, "method": {"name": "r²SCAN", "program": "dft", "known_error": "In our tests its isomer shifts missed 6 measured ones by 6 mm/s on average, of a range of 92."}, "notes": ["The parameters are for atoms at rest. They are calculated with harder PAW data than usual. Velocities are for the γ ray of 59.54 keV. The coupling is eQVzz, for the ground level's tabulated quadrupole moment Q of +3886 mb (Stone, IAEA, INDC(NDS)-0833, 2021).", "The isomer shift is against NpAl₂, from the density at the nucleus by a straight line that is fitted to the measured shifts of 6 sites. So few sites, of which only one is in a metal, make the known error itself unsure. The one of Np(VI) was missed by 16 mm/s when it was left out of the fit. We haven't compared this nucleus's calculated couplings with measured ones.", "Spin–orbit coupling is left out, which can move the gradients at and beside Np. In our tests it moved some heavy elements' by next to nothing, and Bi's in Bi₂Se₃ by over half.", "The gradients are those of the magnetic state, whose order, uneven filling of the orbitals or slight distortion can give a site a gradient or an asymmetry that the structure's symmetry forbids.", "The remaining notes are on the crystal's structure and ground state.", "A partly filled 5f shell has several states in r²SCAN, and a calculation can end in one that is up to 0.1 eV per atom above the lowest, with another gap and another ranking of the magnetic orders.", "The ground state's moments on neptunium are the spins alone, without the orbital moments that spin–orbit coupling brings. The real moments on neptunium, and their order, may be quite different, or they may vanish.", "r²SCAN puts the filled 5f levels of neptunium too high and the empty ones too low, so the real gap may be much wider than r²SCAN's.", "r²SCAN can choose the wrong magnetic order, or give one to a crystal that really has none."], "values": {"sites": {"Np": {"isomer_shift_mm_per_s": -22, "quadrupole_coupling_mm_per_s": null}}}, "structure": {"cell": {"a": 6.436, "b": 11.15, "c": 6.501, "beta": 109.23}, "sites": [["Li", "2a", 0, 0, 0], ["Li", "4g", 0, 0.3352, 0], ["Mg", "4h", 0, 0.167, 0.5], ["Np", "2d", 0, 0.5, 0.5], ["S", "4i", 0.248, 0, 0.7419], ["S", "8j", 0.2471, 0.3337, 0.7439]], "relaxed_in": "r²SCAN", "starting_structure": "a calculated one from the Alexandria database"}, "ground_state": {"method": "r²SCAN", "program": "dft", "energy_above_hull_meV_per_atom": 22, "magnetic_order": "antiferromagnetic"}, "notes_on_the_results": {"notes": ["At Np the calculation gives a quadrupole coupling eQVzz of +12.23 mm/s, from Vzz = +6.25 at 60° to its shortest bond (to S) and η = 0.07, with Vzz in 10²¹ V/m².", "No quadrupole coupling is given as a value, since the f shell may be partly filled, and this calculation can't be relied on for which of its orbitals are filled.", "No hyperfine field is given, since at Np it usually comes mostly from the 5f electrons' orbital moment, which needs spin–orbit coupling."]}, "run_times": {"this_property": ["r²SCAN single point with electric field gradients (24 atoms, 96 k-points, spin-polarised, 800 eV cutoff): 76 s on 16 vCPUs (AMD EPYC)."]}}